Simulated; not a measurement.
{"formula": "SnP3O9", "space_group": "P-6c2", "property": "orbital make-up of the electronic states", "method": {"name": "r²SCAN, with Löwdin's projections of the states", "program": "our DFT code", "known_error": "In our tests on 61 crystals, our DFT code and VASP agreed within 0.05 eV on a centre and 1 point on a share nine times in ten, but another choice of orbitals often changes a share by 10 to 60% of itself, and typically moves a centre by 0.1 eV, or by 0.3 for an early metal's d and 0.7 for a metal's p."}, "notes": ["Our DFT code projects the states on free atoms' orbitals, made orthogonal by Löwdin's method, and our own script averages over energy, so counts and shares are approximate.", "A shell's centre is the mean energy of the middle 80% of its filled states, over all its element's atoms, and its marks are the means around their 10% and 90% points. Its count includes its share of the bonds, so a formally empty shell has one too.", "Energies are from the valence-band top, and states are counted down to −12 eV, or −17 for Sn 5s. A shell may have gaps between its marks, so its centre is a mean and needn't be a level. Weight in a distant band can pull a mark far out, and the centre too.", "The shares of the highest filled and the lowest empty state are means over any states that are degenerate with them. Those within 0.3 eV can differ, since a flatter band nearby can outweigh that state.", "The rest of the states lies in shells that aren't named, such as most elements' outer s, or in no orbital, as between the atoms.", "These states are calculated without spin–orbit coupling, which would split Sn 5p.", "The remaining notes are on the crystal's structure and ground state.", "r²SCAN can choose the wrong magnetic order, or give one to a crystal that really has none."], "caution": "Some of these results are doubtful; see the notes after them.", "structure": {"cell": {"a": 6.765, "c": 10.203}, "sites": [["Sn", "2a", 0, 0, 0], ["P", "6k", 0.1085, 0.3925, 0.25], ["O", "6k", 0.1021, 0.6247, 0.25], ["O", "12l", 0.2638, -0.0049, 0.1251]], "relaxed_in": "r²SCAN", "starting_structure": "a calculated one from the Materials Project"}, "values": {"filled_shells": {"Sn 5s": {"electrons_per_atom": 1.2, "centre_eV": -5.68, "lower_mark_eV": -10.9, "upper_mark_eV": -0.1}, "Sn 5p": {"electrons_per_atom": 0.9, "centre_eV": -8.04, "lower_mark_eV": -9.3, "upper_mark_eV": -5.4}, "P 3p": {"electrons_per_atom": 1.0, "centre_eV": -8.25, "lower_mark_eV": -11.8, "upper_mark_eV": -5.0}, "O 2p": {"electrons_per_atom": 4.7, "centre_eV": -5.98, "lower_mark_eV": -9.4, "upper_mark_eV": -3.7}}, "shares_within_0.3_eV_of_the_valence_band_top_percent": {"Sn 5s": 53, "O 2p": 23, "P 3p": 5, "the rest": 18}, "shares_within_0.3_eV_of_the_conduction_band_bottom_percent": {"Sn 5s": 54, "O 2p": 26, "P 3p": 5, "the rest": 16}, "shares_of_the_highest_filled_state_percent": {"Sn 5s": 53, "O 2p": 26, "P 3p": 5, "the rest": 16}, "shares_of_the_lowest_empty_state_percent": {"Sn 5s": 53, "O 2p": 23, "P 3p": 4, "the rest": 19}}, "ground_state": {"method": "r²SCAN", "program": "our DFT code", "energy_above_hull_meV_per_atom": 94, "magnetic_order": "antiferromagnetic"}, "notes_on_the_results": {"notes": ["What a shell has below the lowest energy that is counted, as in the 2s bands of N, O and F, is left out, so its count can be short. That limit may run through a band here, so the marks and centres of P 3p may depend on it.", "The remaining notes are on the crystal's structure and ground state.", "Another structure of this formula, one from the Materials Project in space group P312, lies 61 meV per atom below the crystal.", "Where a spin is spread over several atoms, as here, the gap in r²SCAN was typically about half of HSE06's in our tests.", "By the formula's charges, its Sn has a partly filled s shell, so in the real crystal those ions may split into two valences, and have no moments. In our tests the lowest forms of BaBiO₃, SrBiO₃ and BiO₂ had two Bi sites and no moments."]}, "run_times": {"this_property": ["Our DFT code, r²SCAN single point with density of states (52 atoms, 45 k-points, 240-point k-mesh for the density of states, spin-polarised): 2.8 min on 16 vCPUs (AMD EPYC)."]}}